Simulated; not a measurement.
{"formula": "Rb2Sb2Te3S", "space_group": "P1", "property": "electric field gradients and quadrupole couplings", "method": {"name": "r²SCAN+rVV10", "program": "dft", "known_error": "In our tests on 74 crystals, 83 quadrupole couplings of various elements lay typically 10% from the measured ones, and within 25% four times in five, though small ones can be far off."}, "notes": ["The gradients are for atoms at rest. Vzz is the tensor's principal value of largest size. A coupling is the size of eQVzz/h, for the isotope's tabulated quadrupole moment Q (Stone, IAEA, INDC(NDS)-0833, 2021). A site's number counts its element's sites in the structure's order.", "Spin–orbit coupling is left out, which can move the gradients at and beside Sb and Te. In our tests it moved some heavy elements' by next to nothing, and Bi's in Bi₂Se₃ by over half.", "The remaining notes are on the crystal's structure and ground state.", "The gap in r²SCAN+rVV10 is typically 20 to 30% too narrow, by our tests.", "With spin–orbit coupling a gap in r²SCAN+rVV10 is usually too narrow, so it needn't be nearer the real one than the gap without."], "caution": "Some of these results are doubtful; see the notes after them.", "structure": {"cell": {"a": 6.523, "b": 6.91, "c": 7.511, "alpha": 105.6, "beta": 100.64, "gamma": 98.82}, "sites": [["Rb", "1a", 0, 0, 0], ["Rb", "1a", 0.3532, 0.7246, 0.5734], ["Sb", "1a", 0.5572, 0.4106, 0.922], ["Sb", "1a", 0.7291, 0.255, 0.3995], ["Te", "1a", 0.3295, 0.1949, 0.4815], ["Te", "1a", 0.7887, 0.6414, 0.3378], ["Te", "1a", 0.9509, 0.4365, 0.81], ["S", "1a", 0.5123, 0.0899, -0.01]], "relaxed_in": "r²SCAN+rVV10", "starting_structure": "a calculated one from the Open Quantum Materials Database"}, "values": {"sites": {"Rb1": {"Vzz_1e21_V_per_m2": -3.77, "asymmetry": 0.63, "isotope": "87Rb", "quadrupole_coupling_size_MHz": 12.2, "highest_NQR_line_MHz": 6.49}, "Rb2": {"Vzz_1e21_V_per_m2": -4.18, "asymmetry": 0.09, "isotope": "87Rb", "quadrupole_coupling_size_MHz": 13.5, "highest_NQR_line_MHz": 6.76}, "Sb1": {"Vzz_1e21_V_per_m2": -19.0, "asymmetry": 0.45, "Vzz_axis": "at 36° to its shortest bond (to S)", "isotope": "121Sb", "quadrupole_coupling_size_MHz": 249, "highest_NQR_line_MHz": 72.0}, "Sb2": {"Vzz_1e21_V_per_m2": -18.9, "asymmetry": 0.84, "Vzz_axis": "at 43° to its shortest bond (to Te)", "isotope": "121Sb", "quadrupole_coupling_size_MHz": 249, "highest_NQR_line_MHz": 67.5}, "Te1": {"Vzz_1e21_V_per_m2": 49.4, "asymmetry": 0.63}, "Te2": {"Vzz_1e21_V_per_m2": -44.9, "asymmetry": 0.86}, "Te3": {"Vzz_1e21_V_per_m2": -44.5, "asymmetry": 0.56}, "S": {"Vzz_1e21_V_per_m2": 14.3, "asymmetry": 0.46, "isotope": "33S", "quadrupole_coupling_size_MHz": 23.9, "highest_NQR_line_MHz": 12.4}}}, "ground_state": {"method": "r²SCAN+rVV10", "program": "dft", "energy_above_hull_meV_per_atom": 33, "magnetic_order": "none"}, "notes_on_the_results": {"notes": ["By Löwdin's projections, Sb1's p orbital along the axis of Vzz holds 0.99 electrons, and the two across it 0.86 each on average; Sb2's p orbital along the axis of Vzz holds 1.07 electrons, and the two across it 0.86 each on average. These counts move charge from anions to cations, so they compare only between sites with like neighbours, and to about 0.03 electron. In our tests such counts followed large changes of a gradient, but not always those of about 10%.", "Where the asymmetry is near 1, Vzz's sign and axis say little.", "The remaining notes are on the crystal's structure and ground state.", "The crystal's relaxation moved far from the starting structure."]}, "run_times": {"this_property": ["r²SCAN+rVV10 single point with electric field gradients (8 atoms, 140 k-points): 22 s on 16 vCPUs (Intel Xeon).", "r²SCAN+rVV10 single point (8 atoms, 140 k-points): 45 s on 16 vCPUs (Intel Xeon).", "Together these used 18 vCPU-minutes."]}}